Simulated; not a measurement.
{"formula": "CaNbWO6", "space_group": "Pc", "property": "band gap", "method": {"name": "HSE06, without phonons or spin–orbit coupling", "program": "dft", "known_error": "In our one test on a magnet of a 4d or 5d metal HSE06's gap was about 2 eV wider than the measured one, and in 44 magnetic insulators of 3d metals it missed by 0.7 eV on average."}, "notes": ["HSE06's band edges were sought on its k-mesh, at points where the ground state's bands lie at or near their edges, and where its own levels pointed to a narrower gap. So a place that symmetry doesn't fix is usually taken from those bands, and is only rough.", "Spin–orbit coupling, which is left out, may change this gap.", "An atomic sphere holds only a third to three quarters of a 4d or 5d ion's spin.", "Coordinates of k are in the reciprocal axes of the conventional cell.", "The remaining notes are on the crystal's structure and ground state.", "The gap in r²SCAN+U may be too narrow, but a U on Mo or W can also open a gap in a crystal that is really a metal.", "The magnetic orders were compared without spin–orbit coupling, which is strong on W, and can change which is lowest.", "r²SCAN+U can choose the wrong magnetic order, or give one to a crystal that really has none.", "A U can give moments to a compound with one d electron that really has none, as it does the metal SrVO₃, and VO₂, whose ions really pair.", "With a U, an order of the d orbitals can distort a crystal far more than it really does."], "caution": "Some of these results are doubtful; see the notes after them.", "values": {"band_gap_eV": 0.93, "gap_type": "indirect", "valence_top_at": "zone-boundary point k = (0.5, 0.5, 0)", "conduction_bottom_at": "zone-boundary point k = (0.5, 0, −0.5)", "least_direct_gap_eV": 1.31, "least_direct_gap_at": "near k = (0.3, 0.35, −0.18)", "band_gap_with_spin_orbit_eV": null, "sizes_of_the_largest_moments_within_atomic_spheres_μB": {"W": 0.36}}, "structure": {"cell": {"a": 4.866, "b": 4.89, "c": 10.587, "beta": 115.78}, "sites": [["Ca", "2a", 0, 0.248, 0], ["Nb", "2a", 0.3112, 0.2343, 0.3287], ["W", "2a", 0.6708, 0.2702, 0.6697], ["O", "2a", 0.0215, 0.4701, 0.812], ["O", "2a", 0.3228, 0.0798, 0.4997], ["O", "2a", 0.4066, 0.4467, 0.1923], ["O", "2a", 0.5977, 0.0579, 0.8026], ["O", "2a", 0.691, 0.4154, 0.5085], ["O", "2a", 0.9877, 0.0305, 0.1923]], "relaxed_in": "r²SCAN+U (U = 3 eV on W)", "starting_structure": "a calculated one from the Alexandria database"}, "ground_state": {"method": "r²SCAN+U", "program": "dft", "energy_above_hull_meV_per_atom": 100, "band_gap_eV": 1.09, "band_gap_with_spin_orbit_eV": 1.05, "magnetic_order": "antiferromagnetic"}, "notes_on_the_results": {"notes": ["HSE06 can hold up moments and open a false gap in a compound of a 4d or 5d metal that is really a metal, as many ruthenates and molybdates are.", "HSE06 with spin–orbit coupling isn't set up here for magnets. The change that the coupling makes in r²SCAN+U would leave a gap of 0.88 eV, but what it does to this partly filled shell there needn't hold in HSE06.", "The remaining notes are on the crystal's structure and ground state.", "The crystal's relaxation began in space group P4_2nm with 18 atoms in the primitive cell, and didn't keep that symmetry.", "Against the structure on which the magnetic orders were first compared, the lowest one's relaxation strains the crystal by up to 1.6% and shifts atoms by up to 0.12 Å."]}, "run_times": {"this_property": ["HSE06 single point with band energies, 2 runs (18 atoms, 36 k-points, spin-polarised): 84 s (bands at 7 k-points) and 94 s (bands at 8 k-points) on 16 vCPUs (AMD EPYC).", "PBEsol+U single point, 2 runs (18 atoms, 12 k-points, spin-polarised): 11 to 14 s each on 4 vCPUs (AMD EPYC).", "PBEsol+U search for the lowest filling of the orbitals (18 atoms, 12 k-points, spin-polarised, light settings): 52 s on 4 vCPUs (AMD EPYC).", "Together these used 53 vCPU-minutes."]}}